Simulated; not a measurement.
{"formula": "MgPd7", "space_group": "Fm-3m", "property": "relaxed structure and formation energy", "method": {"name": "r²SCAN", "program": "dft", "known_error": "On alloys and other crystals with few anions or none in our tests, it missed measured formation enthalpies by 0.05 eV per atom and volumes by 1.5% on average. Its competing phases and elements may have used any of our builds. Put on one zero, their energies agreed within 0.13 meV per atom in nine of ten, but about one magnetic run in fifty ended in another state."}, "notes": ["A learned potential took the relaxation's first steps, and DFT finished it. No distortion of lower symmetry was looked for, except any that an order of spins or orbitals brings, so the crystal may be unstable against one.", "The hull is built from a list of measured and predicted phases of these elements, in the same method. Most of those were relaxed by a learned potential and then loosely by DFT, which in a few left the potential's cell as it was.", "In our tests the cohesive energies of 22 transition metals missed by 0.4 eV per atom on average, and a compound carries its elements' errors in proportion.", "The states at the Fermi level are averaged over about 0.1 eV.", "A label such as Pd1 counts that element's sites, in the structure's order.", "The formation energy is relative to hcp Mg and fcc Pd (ferromagnetic in r²SCAN, unlike the real metal; the moments lower that metal by about 10 meV per Pd atom).", "Our list of phases has no other structure of this formula, so none was compared."], "values": {"formation_energy_eV_per_atom": -0.263, "energy_above_hull_meV_per_atom": 0, "cohesive_energy_eV_per_atom": 4.06, "band_gap_eV": 0.0, "states_at_fermi_level_per_eV_per_atom": 1.52, "unenhanced_sommerfeld_coefficient_mJ_per_K2_per_mol_of_atoms": 3.58, "density_g_per_cm3": 10.65, "volume_Å3_per_atom": 15.0, "magnetic_order": "none", "dimensions_of_bonding": 3, "is_polar": false, "nearest_neighbours_Å": {"Mg–Pd": 2.77, "Pd–Pd": 2.77}, "neighbours": {"Mg": "12 Pd at 2.77 Å [cuboctahedron]", "Pd1": "12 Pd at 2.77 Å [cuboctahedron]", "Pd2": "2 Mg at 2.77 Å and 10 Pd at 2.77 Å [cuboctahedron]"}, "lowest_mixture_of_other_formulas": [{"formula": "MgPd8", "space_group": "I4/mmm", "share_of_atoms": 0.75, "formation_energy_eV_per_atom": -0.23, "structure_is_from": "OQMD"}, {"formula": "MgPd5", "space_group": "Cmmm", "share_of_atoms": 0.25, "formation_energy_eV_per_atom": -0.334, "structure_is_from": "Alexandria"}], "energy_above_that_mixture_meV_per_atom": -7}, "structure": {"cell": {"a": 7.829}, "sites": [["Mg", "4a", 0, 0, 0], ["Pd", "4b", 0.5, 0.5, 0.5], ["Pd", "24d", 0, 0.25, 0.25]], "relaxed_in": "r²SCAN", "before_relaxation": {"source": "a calculated one from the Open Quantum Materials Database", "space_group": "Fm-3m", "cell": {"a": 7.88}, "sites": [["Mg", "4a", 0, 0, 0], ["Pd", "4b", 0.5, 0.5, 0.5], ["Pd", "24d", 0, 0.25, 0.25]]}}, "notes_on_the_results": {"notes": ["The relaxed crystal is itself among the listed phases, one built by analogy with a form of MgPt₇.", "Weak moments appear on a coarse mesh of k-points, but the finest leaves only a net 0.23 μB in its cell of 8 atoms, which counts as a trace."]}, "run_times": {"relaxation_and_ground_state": ["The learned potential PET-MAD, first guess at the structure, which DFT may not use (8 atoms): 12 s on 4 vCPUs (AMD EPYC).", "r²SCAN single point, 14 runs (8 atoms): from 5 s (7×7×7 k-mesh, light settings) to 21 s (9×9×9 k-mesh, spin-polarised) on 4 vCPUs (AMD EPYC), summing to 2.9 min.", "r²SCAN single point, 5 runs (spin-polarised, light settings): from 10 s (8 atoms, 7×7×7 k-mesh) to 16 s (16 atoms, 216 k-points) on 16 vCPUs (AMD EPYC), summing to 63 s.", "r²SCAN relaxation, 2 runs (8 atoms, 7×7×7 k-mesh, spin-polarised, 4 steps): 15 to 16 s each on 4 vCPUs (AMD EPYC).", "r²SCAN single point with band energies (8 atoms, 7×7×7 k-mesh, bands at 72 k-points): 11 s on 4 vCPUs (AMD EPYC).", "Together these used 32 vCPU-minutes."]}}